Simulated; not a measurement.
{"title": "HF breaking the Si–O back bond of (*O)₂SiF₂, with NH₃ as the proton's relay, on amorphous SiO₂ with 4.1 OH per nm² (after 1 HF), at site 1", "sort": "cleavage of a back bond", "process": "chemical etching, by neutral molecules or atoms in a vacuum, with no ions, light or solvent", "equation": "(*O)₂SiF₂ + HF(g) + NH₃(g) → (*O)SiF₃ + *OH + NH₃(g)", "notation": "A star marks an atom that is bound to the rest of the solid, a dot a dangling bond, and (g) one molecule or atom in the gas.", "surface": "amorphous SiO₂ with 4.1 OH per nm². On the reacting Si atom, F took the place of OH. The surface had already been through (*O)₃SiF + HF(g) → (*O)₂SiF₂ + *OH. Each earlier step gave the lowest such product that a search found, whatever its barrier. The values are those of this slab's site 1 alone, and a glass's other sites can differ widely, even with the same formula.", "molecules": ["HF, hydrogen fluoride", "NH₃, ammonia"], "series": [{"series": "A molecule breaks one of a surface atom's bonds (the proton's relay: NH₃; the surface: amorphous SiO₂ with 4.1 OH per nm²; the site: 1; the bond: to *O (a back bond); the atom's end groups: F₂; the atom's bonds to the solid: 2; the earlier steps: 1 × HF)", "what_changes": "the etchant", "here": "HF"}, {"series": "A molecule breaks one of a surface atom's bonds (the etchant: HF; the surface: amorphous SiO₂ with 4.1 OH per nm²; the site: 1; the bond: to *O (a back bond); the atom's end groups: F₂; the atom's bonds to the solid: 2; the earlier steps: 1 × HF)", "what_changes": "the proton's relay", "here": "NH₃"}, {"series": "A molecule breaks one of a surface atom's bonds (the etchant: HF; the proton's relay: NH₃; the atom's end groups: F₂; the atom's bonds to the solid: 2; the earlier steps: 1 × HF; the kind of bond: one to the solid)", "what_changes": "the surface and its site, and where an atom has unlike bonds the one that breaks", "here": "amorphous SiO₂ with 4.1 OH per nm²; site 1; (*O)₂SiF₂; bond to *O (a back bond)"}, {"series": "A molecule breaks one of a surface atom's bonds (the etchant: HF; the proton's relay: NH₃; the surface: amorphous SiO₂ with 4.1 OH per nm²; the site: 1; the atom's end groups at first: F; the kind of bond: one to the solid; the earlier steps' gas: HF)", "what_changes": "the number of earlier steps on that atom", "here": "1, (*O)₂SiF₂, bond to *O (a back bond)"}], "method": {"slab": "The slab was cut from a glass that the learned potential PET-MAD-S 1.6 quenched from the melt, and that r²SCAN+rVV10 relaxed to zero stress. Its lower part is held, and the cut bonds there are capped with H or OH. That potential chose which silanols to condense, and annealed the top, and r²SCAN+rVV10 then chose among several forms. For this record DFT relaxed all but the 34 held atoms of the slab's 102 (Si₂₉H₁₂O₅₉F₂), in a periodic cell of 12.05 by 12.04 Å at 91° (1.45 nm²) that is 25 Å high.", "dft": "Plane-wave PAW DFT, with a cutoff of 570 eV (around which the plane waves fade out), the Γ point alone, Gaussian smearing of 0.01 eV and a dipole correction. Each gas is one molecule in a box, at the same cutoff. Structures were converged on r²SCAN+rVV10's own forces, to 0.03 eV/Å unless a doubt says otherwise, by our optimiser, in which a learned potential only chooses the next point. Each energy is then a single point with a search for lower electronic states, magnetic ones included. The values in HSE06-D3(BJ), rev-vdW-DF2, RPBE and ωB97M-V are such single points on r²SCAN+rVV10's structures, and not those methods' own minima or saddles. RPBE has no dispersion term, so can put a state that dispersion binds, as it does a large adsorbed molecule, far too high.", "search": "Paths were searched with the potential PET-MAD (PET-MAD-S 1.6, learned from r²SCAN without spin), with D3(BJ) added. From 2 choices of reacting atoms it relaxed 179 poses with the bonds half made, tried to climb from 28 of them to saddles, and drove the bonds from 16 other starts, and found 4 paths, repeats included. 3 of the lowest paths were then tried in DFT. The record gives one that runs downhill from the gas if there is one, and otherwise the lowest, preferring those without side reactions. Each saddle has a negative curvature in DFT, and was followed down on both sides. A lower path, or another reaction altogether, may exist. Any barrier between the gas and the path's start wasn't searched for in DFT. Beside those counts, a second search from 40 new starts, with another learned potential, offered DFT two further paths. The path that is given came from it. The lowest product was also sought by a second search, from new starts. Adsorbed forms were then sought again, by 236 relaxations on PET-MAD, this time also keeping those in which a proton passes to a base. DFT relaxed 1 of the new forms.", "clusters": "A value “on a cluster” is the slab's in ωB97M-V, plus the named method's less ωB97M-V's on H8F3NO2Si2, which is cut from each structure around the reacting atoms, with H on its 4 cut bonds. A gas is its own cluster. Those runs are the DFT code's, all-electron and scalar-relativistic, with the functionals in x2c-TZVPPall with added diffuse functions, and with no counterpoise correction. CCSD(T) is on restricted Hartree–Fock orbitals, with a frozen core and frozen natural orbitals, in x2c-TZVPPall, and MP2 adds the step to x2c-QZVPPall with diffuse functions, without extrapolating. Whatever the cluster leaves out, such as most of a molecule's binding by dispersion, stays the hybrid's. As a test of the cut, the change from r²SCAN+rVV10 to ωB97M-V in the barrier differs by 0.04 eV between cluster and slab, or 7% of that value.", "zero_point_terms": "They are harmonic, from the vibrations of 12 atoms at and around the reacting bonds, with all the others held.", "warnings": "The optimiser's points go through the program's interface for dynamics, which can warn of a trajectory's energy whenever the search jumps to an unrelated structure. A real change of electronic state at a given structure shows against its single point, and is then listed as a doubt."}, "known_errors": ["Where 17 saddles from the same search were set against experiments, mostly for small molecules on silicon and metals, r²SCAN+rVV10's energy from the gas was off by 0.38 eV on average (70% of their mean size), and too low in 16. Against seven measured activation energies of eliminations from silanes, halodisilanes and germanes in the gas, r²SCAN+rVV10 with zero-point terms was off by 0.18 eV on average (8%), and missed our mark on the changes between like reactions (0.28 eV off, or about 100% of their mean size). On those molecules ωB97M-V (7%) and CCSD(T) (5%) met our marks. The highest step of one atom's removal didn't predict the measured activation energies of eight whole etches of Si and SiO₂, and missed our mark. Three of those, all by halogens or their atoms, had a stage for which no path to a stable product was found, and the other five were off by 0.8 eV on average (about 80%).", "In a random 44 steps with a whole barrier, a harder search from another seed moved that by a mean 0.04 eV (3%), and lowered no highest saddle by over 0.05 eV, but in two it found only a barrier 0.3 or 0.5 eV (5 or 48%) higher. Of eight with a partial or stray path, it lowered one by 1.05 eV (75% of those barriers' mean). Of 11 with no barrier, it gave a saddle in one. ", "Energies are electronic ones, extrapolated to no smearing, with no zero-point, thermal or entropy terms and no spin–orbit coupling. They hold for this slab and coverage, and the slab's size wasn't varied for this case.", "A lower adsorbed form may still lie nearby. ", "A surface that earlier steps prepared may not be in its lowest form. "], "doubts": ["This is one patch of 1.5 nm² of one glass, whose sites differ from each other and from other patches'. It has strained small rings, and hollows about 5 Å deep.", "Some of these results are doubtful; see the notes after them."], "reacting_bonds": {"mechanism_searched": "The reacting Si atom gains F, and the O atom from which it parts gains H. The proton goes by way of NH₃, which takes it and gives up one of its own.", "site_and_mechanism": "by a relay", "bonds_to_form": ["Si74–F103", "N105–H104", "O77–H106"], "bonds_to_break": ["F103–H104", "N105–H106", "Si74–O77"]}, "outcome": "Two saddles were found on the path. The step's largest rise is from the adsorbed complex to the products apart.", "values": [{"quantity": "barrier", "definition": "The energy of saddle 1 less that of the adsorbed complex. It's the path's largest rise from a minimum to a later saddle. The path itself starts 0.41 eV above the latter, and no barrier between those two was calculated.", "eV": {"r²SCAN+rVV10": 0.59, "CCSD(T) on a cluster": 0.61, "HSE06-D3(BJ)": 0.66, "rev-vdW-DF2": 0.66, "RPBE": 0.78, "ωB97M-V": 0.58}, "agreement": "The slab's 4 methods with dispersion span 0.08 eV, or 14% of r²SCAN+rVV10's value.", "zero_point_term_to_add_eV": {"r²SCAN+rVV10": -0.02}}, {"quantity": "saddle's energy from the gas", "definition": "The energy of saddle 1 less that of the reactants apart. It's negative where the saddle lies below the gas's level.", "eV": {"r²SCAN+rVV10": -1.26, "CCSD(T) on a cluster": -0.95, "HSE06-D3(BJ)": -1.08, "rev-vdW-DF2": -1.14, "RPBE": -0.32, "ωB97M-V": -1.06}, "agreement": "The slab's 4 methods with dispersion agree on the sign, and span 0.20 eV, or 16% of r²SCAN+rVV10's value. RPBE, without dispersion, has the same sign as r²SCAN+rVV10.", "zero_point_term_to_add_eV": {"r²SCAN+rVV10": 0.15}}, {"quantity": "reverse barrier", "definition": "The energy of saddle 1 less that of intermediate 1. It's the largest such rise on the way back from the path's end.", "eV": {"r²SCAN+rVV10": 0.52, "CCSD(T) on a cluster": 0.52, "HSE06-D3(BJ)": 0.52, "rev-vdW-DF2": 0.5, "RPBE": 0.41, "ωB97M-V": 0.54}, "agreement": "The slab's 4 methods with dispersion span 0.04 eV, or 8% of r²SCAN+rVV10's value.", "zero_point_term_to_add_eV": {"r²SCAN+rVV10": -0.12}}, {"quantity": "largest rise", "definition": "Each method's own largest rise from one state to a later one, between the reactants and the products, among the states that it calculated. In r²SCAN+rVV10 it's from the adsorbed complex to the products apart.", "eV": {"r²SCAN+rVV10": 1.18, "CCSD(T) on a cluster": 0.99, "HSE06-D3(BJ)": 1.19, "rev-vdW-DF2": 1.21, "RPBE": 0.78, "ωB97M-V": 1.04}, "agreement": "The slab's 4 methods with dispersion span 0.17 eV, or 14% of r²SCAN+rVV10's value.", "zero_point_term_to_add_eV": {"r²SCAN+rVV10": -0.07}}, {"quantity": "adsorption energy", "definition": "The energy of the adsorbed complex less that of the reactants apart. It's negative where the gas binds, and includes a proton's move to a base. Only places near the reacting sites were searched.", "eV": {"r²SCAN+rVV10": -1.84, "CCSD(T) on a cluster": -1.56, "HSE06-D3(BJ)": -1.74, "rev-vdW-DF2": -1.8, "RPBE": -1.1, "ωB97M-V": -1.63}, "agreement": "The slab's 4 methods with dispersion agree on the sign, and span 0.21 eV, or 11% of r²SCAN+rVV10's value. RPBE, without dispersion, has the same sign as r²SCAN+rVV10.", "zero_point_term_to_add_eV": {"r²SCAN+rVV10": 0.17}}, {"quantity": "reaction energy", "definition": "The energy of the products apart less that of the reactants apart. It's negative where the step releases energy. The surface after was relaxed from this path's end, and may not be in its lowest form.", "eV": {"r²SCAN+rVV10": -0.66, "CCSD(T) on a cluster": -0.57, "HSE06-D3(BJ)": -0.55, "rev-vdW-DF2": -0.59, "RPBE": -0.44, "ωB97M-V": -0.6}, "agreement": "The slab's 4 methods with dispersion agree on the sign, and span 0.11 eV, or 17% of r²SCAN+rVV10's value. RPBE, without dispersion, has the same sign as r²SCAN+rVV10.", "zero_point_term_to_add_eV": {"r²SCAN+rVV10": 0.09}}, {"quantity": "reaction energy before anything leaves", "definition": "The energy of the path's end less that of the reactants apart.", "eV": {"r²SCAN+rVV10": -1.27, "CCSD(T) on a cluster": -1.1, "HSE06-D3(BJ)": -1.16, "rev-vdW-DF2": -1.17, "RPBE": -0.67, "ωB97M-V": -1.15}, "agreement": "The slab's 4 methods with dispersion agree on the sign, and span 0.12 eV, or 9% of r²SCAN+rVV10's value. RPBE, without dispersion, has the same sign as r²SCAN+rVV10.", "zero_point_term_to_add_eV": {"r²SCAN+rVV10": 0.17}}, {"quantity": "desorption energy of what leaves", "definition": "The energy of the products apart less that of the path's end. It includes the surface's relaxation afterwards, and no barrier to it was searched for.", "eV": {"r²SCAN+rVV10": 0.61, "CCSD(T) on a cluster": 0.53, "HSE06-D3(BJ)": 0.6, "rev-vdW-DF2": 0.58, "RPBE": 0.23, "ωB97M-V": 0.55}, "agreement": "The slab's 4 methods with dispersion agree on the sign, and span 0.06 eV, or 10% of r²SCAN+rVV10's value. RPBE, without dispersion, has the same sign as r²SCAN+rVV10.", "zero_point_term_to_add_eV": {"r²SCAN+rVV10": -0.08}}], "rate_constants": {"about": "log₁₀ of rates in s⁻¹ over one saddle at one site, by harmonic transition-state theory. Each takes its method's energies, and r²SCAN+rVV10's quantum vibrations of the atoms that the zero-point terms cover, with those under 50 cm⁻¹ raised to that. The spread is that of the methods with dispersion. It isn't the whole error, since tunnelling, other paths, anharmonic motion and the other atoms' entropy are left out. None is given where a barrier is too low for the theory, or from a molecule that the method binds by under 3kT. They haven't been checked against measurements, and aren't rates of growth or etching.", "tables": [{"of": "From the adsorbed complex over saddle 1. The products lie above this saddle, so the whole step can be far slower.", "rates": [{"celsius": 25, "log10_per_second": {"r²SCAN+rVV10": 2.7, "CCSD(T) on a cluster": 2.4, "HSE06-D3(BJ)": 1.5, "rev-vdW-DF2": 1.4, "RPBE": -0.6, "ωB97M-V": 2.8}, "spread_in_decades": 1.4}, {"celsius": 250, "log10_per_second": {"r²SCAN+rVV10": 6.8, "CCSD(T) on a cluster": 6.6, "HSE06-D3(BJ)": 6.1, "rev-vdW-DF2": 6.1, "RPBE": 5.0, "ωB97M-V": 6.9}, "spread_in_decades": 0.8}, {"celsius": 600, "log10_per_second": {"r²SCAN+rVV10": 9.0, "CCSD(T) on a cluster": 8.9, "HSE06-D3(BJ)": 8.6, "rev-vdW-DF2": 8.6, "RPBE": 7.9, "ωB97M-V": 9.1}, "spread_in_decades": 0.5}]}, {"of": "Backwards from intermediate 1 over saddle 1. The molecule can desorb instead, so this doesn't rank gases by how readily they react.", "rates": [{"celsius": 25, "log10_per_second": {"r²SCAN+rVV10": 6.2, "CCSD(T) on a cluster": 6.2, "HSE06-D3(BJ)": 6.2, "rev-vdW-DF2": 6.5, "RPBE": 8.1, "ωB97M-V": 5.9}, "spread_in_decades": 0.6}, {"celsius": 250, "log10_per_second": {"r²SCAN+rVV10": 9.3, "CCSD(T) on a cluster": 9.3, "HSE06-D3(BJ)": 9.3, "rev-vdW-DF2": 9.5, "RPBE": null, "ωB97M-V": 9.2}, "spread_in_decades": 0.3}, {"celsius": 600, "log10_per_second": {"r²SCAN+rVV10": 11.0, "CCSD(T) on a cluster": 11.0, "HSE06-D3(BJ)": 11.0, "rev-vdW-DF2": 11.1, "RPBE": null, "ωB97M-V": 10.9}, "spread_in_decades": 0.2}]}]}, "notes": ["In the adsorbed complex a proton is already shared or has passed to a base, and no other bond has changed. That is the lowest state found before the highest saddle.", "Where two minima follow each other on the path, the saddle between them wasn't located. They can differ in conformation or in bonding.", "A separate search over sites and conformers found no product of this equation alone that lies more than 0.05 eV below this path's."], "states": {"about": "All of these are r²SCAN+rVV10's, unless a key names another method. An atom's number is its place in the cell, and a bonded neighbour is any atom within about 1.3 times the sum of the covalent radii, which at a saddle can be a mere contact. Energies count from the surface before the step, with any arriving gas far away. An imaginary wavenumber is from DFT's curvature along a direction that the optimiser's model gave, so its size is a lower limit. Stiff vibrations are the harmonic ones above 1300 cm⁻¹, of the atoms around the reacting bonds alone. A slab's gap and edges are those of the whole thin slab at its k-points, surface states and underside included, so they aren't the material's own. Where a molecule has no bound empty level, its LUMO is a state of its box. The dipole is the whole cell's, and is positive where its positive end is on top.", "in_order": [{"state": "the surface before the step", "is": "a minimum", "lengths_Å": {"Si74–O77": 1.61}, "bonded_neighbours_Å": {"Si74": "F100 1.57, F101 1.58, O78 1.59, O77 1.61", "O77": "Si74 1.61, Si69 1.62"}, "bader_charges_e": {"Si74": 3.38, "O77": -1.67}, "gap_eV": {"r²SCAN+rVV10": 6.34, "HSE06-D3(BJ)": 7.43}, "band_edges_from_the_vacuum_eV": {"r²SCAN+rVV10": {"highest_filled": -8.04, "lowest_empty": -1.7}, "HSE06-D3(BJ)": {"highest_filled": -8.97, "lowest_empty": -1.54}}, "dipole_e_Å": -0.29, "angles_deg": {"Si74–O77–Si69": 133}}, {"state": "the first arriving gas", "is": "a molecule of HF", "lengths_Å": {"F103–H104": 0.92}, "stiff_vibrations_per_cm": [4095], "bonded_neighbours_Å": {"F103": "H104 0.92", "H104": "F103 0.92"}, "bader_charges_e": {"F103": -0.72, "H104": 0.72}, "homo_lumo_gap_eV": {"r²SCAN+rVV10": 9.73, "HSE06-D3(BJ)": 10.74}}, {"state": "the second arriving gas", "is": "a molecule of NH₃", "lengths_Å": {"N105–H106": 1.01}, "stiff_vibrations_per_cm": [1670, 1671, 3475, 3592, 3594], "bonded_neighbours_Å": {"N105": "H108 1.01, H106 1.01, H107 1.01", "H106": "N105 1.01"}, "bader_charges_e": {"N105": -1.05, "H106": 0.35}, "homo_lumo_gap_eV": {"r²SCAN+rVV10": 6.23, "HSE06-D3(BJ)": 6.76}}, {"state": "the adsorbed complex", "is": "a minimum off the path, the lowest that was found before the step's heavy atoms react, which may lie at another site", "energy_eV": -1.84, "lengths_Å": {"N105–H104": 1.2, "F103–H104": 1.24, "N105–H106": 1.01, "F103–H93": 1.63, "F103–H99": 1.67}, "stiff_vibrations_per_cm": [1424, 1508, 1527, 1685, 1700, 3452, 3542, 3568], "bonded_neighbours_Å": {"H93": "O92 0.99", "H99": "O98 0.98", "F103": "H104 1.24", "H104": "N105 1.20, F103 1.24", "N105": "H106 1.01, H107 1.02, H108 1.02, H104 1.20", "H106": "N105 1.01"}, "bader_charges_e": {"H93": 0.67, "H99": 0.67, "F103": -0.79, "H104": 0.62, "N105": -1.09, "H106": 0.43, "sum over the atoms from the gas": 0.06}, "gap_eV": {"r²SCAN+rVV10": 6.12, "HSE06-D3(BJ)": 7.26}, "dipole_e_Å": -0.59}, {"state": "the path's start", "is": "a minimum", "energy_eV": -1.43, "lengths_Å": {"Si74–F103": 4.06, "N105–H104": 1.4, "O77–H106": 5.06, "F103–H104": 1.06, "N105–H106": 1.01, "Si74–O77": 1.61}}, {"state": "saddle 1", "is": "a saddle", "energy_eV": -1.26, "lengths_Å": {"Si74–F103": 2.47, "N105–H104": 1.3, "O77–H106": 2.98, "F103–H104": 1.12, "N105–H106": 1.01, "Si74–O77": 1.62}, "angles_deg": {"H104–F103–Si74": 112, "O77–Si74–F103": 80, "F103–H104–N105": 173, "H106–N105–H104": 112, "N105–H106–O77": 88, "Si74–O77–H106": 127}, "imaginary_wavenumber_per_cm": 108, "stiff_vibrations_per_cm": [1339, 1443, 1477, 1666, 1681, 3394, 3531, 3586], "bonded_neighbours_Å": {"Si74": "F100 1.56, F101 1.57, O77 1.62, O78 1.65", "O77": "Si74 1.62, Si69 1.62", "F103": "H104 1.12", "H104": "F103 1.12, N105 1.30", "N105": "H107 1.01, H106 1.01, H108 1.02, H104 1.30", "H106": "N105 1.01"}, "bader_charges_e": {"Si74": 3.38, "O77": -1.67, "F103": -0.79, "H104": 0.65, "N105": -1.11, "H106": 0.41}, "gap_eV": {"r²SCAN+rVV10": 6.32, "HSE06-D3(BJ)": 7.46}, "dipole_e_Å": -0.53}, {"state": "intermediate 1", "is": "a minimum", "energy_eV": -1.77, "lengths_Å": {"Si74–F103": 1.71, "N105–H104": 1.05, "O77–H106": 2.75, "F103–H104": 1.65, "N105–H106": 1.02, "Si74–O77": 1.67}, "bonded_neighbours_Å": {"Si74": "F100 1.59, F101 1.64, F103 1.71, O77 1.67, O78 1.74", "O77": "Si69 1.61, Si74 1.67", "F103": "Si74 1.71", "H104": "N105 1.05", "N105": "H107 1.02, H106 1.02, H108 1.05, H104 1.05", "H106": "N105 1.02"}, "bader_charges_e": {"Si74": 3.39, "O77": -1.67, "F103": -0.86, "H104": 0.55, "N105": -1.11, "H106": 0.46}, "gap_eV": {"r²SCAN+rVV10": 5.96, "HSE06-D3(BJ)": 7.07}, "dipole_e_Å": -0.58}, {"state": "intermediate 2", "is": "a minimum", "energy_eV": -1.73, "lengths_Å": {"Si74–F103": 1.67, "N105–H104": 1.02, "O77–H106": 1.7, "F103–H104": 2.68, "N105–H106": 1.05, "Si74–O77": 1.73}}, {"state": "saddle 2", "is": "a saddle", "energy_eV": -1.27, "lengths_Å": {"Si74–F103": 1.58, "N105–H104": 1.01, "O77–H106": 1.04, "F103–H104": 3.6, "N105–H106": 1.59, "Si74–O77": 2.5}, "angles_deg": {"H104–F103–Si74": 120, "O77–Si74–F103": 75, "F103–H104–N105": 83, "H106–N105–H104": 117, "N105–H106–O77": 174, "Si74–O77–H106": 117}, "imaginary_wavenumber_per_cm": 22, "stiff_vibrations_per_cm": [1357, 1656, 1680, 2409, 3449, 3556, 3588], "bonded_neighbours_Å": {"Si74": "F100 1.56, F103 1.58, F101 1.59, O78 1.60", "O77": "H106 1.04, Si69 1.61", "F103": "Si74 1.58", "H104": "N105 1.01", "N105": "H104 1.01, H107 1.01, H108 1.02", "H106": "O77 1.04"}, "bader_charges_e": {"Si74": 3.39, "O77": -1.51, "F103": -0.87, "H104": 0.38, "N105": -1.1, "H106": 0.64}, "gap_eV": {"r²SCAN+rVV10": 5.96, "HSE06-D3(BJ)": 6.95}, "dipole_e_Å": -0.35}, {"state": "the path's end", "is": "a minimum", "energy_eV": -1.27, "lengths_Å": {"Si74–F103": 1.58, "N105–H104": 1.01, "O77–H106": 1.03, "F103–H104": 3.66, "N105–H106": 1.62, "Si74–O77": 2.67}, "stiff_vibrations_per_cm": [1318, 1654, 1682, 2554, 3445, 3555, 3586], "bonded_neighbours_Å": {"Si74": "F100 1.56, F103 1.58, F101 1.58, O78 1.60", "O77": "H106 1.03, Si69 1.60", "F103": "Si74 1.58", "H104": "N105 1.01", "N105": "H104 1.01, H107 1.01, H108 1.02", "H106": "O77 1.03"}, "bader_charges_e": {"Si74": 3.39, "O77": -1.51, "F103": -0.87, "H104": 0.38, "N105": -1.1, "H106": 0.64}, "gap_eV": {"r²SCAN+rVV10": 5.87, "HSE06-D3(BJ)": 6.85}, "dipole_e_Å": -0.31}, {"state": "the surface after the step", "is": "a minimum", "lengths_Å": {"Si74–F103": 1.57, "O77–H106": 0.97, "Si74–O77": 2.92}, "stiff_vibrations_per_cm": [3603], "bonded_neighbours_Å": {"Si74": "F100 1.56, F103 1.57, F101 1.57, O78 1.60", "O77": "H106 0.97, Si69 1.61", "F103": "Si74 1.57", "H106": "O77 0.97"}, "bader_charges_e": {"Si74": 3.39, "O77": -1.48, "F103": -0.86, "H106": 0.65}, "gap_eV": {"r²SCAN+rVV10": 6.42, "HSE06-D3(BJ)": 7.54}, "band_edges_from_the_vacuum_eV": {"r²SCAN+rVV10": {"highest_filled": -8.32, "lowest_empty": -1.9}, "HSE06-D3(BJ)": {"highest_filled": -9.27, "lowest_empty": -1.72}}, "dipole_e_Å": -0.43}, {"state": "the leaving gas", "is": "a molecule of NH₃", "lengths_Å": {"N105–H104": 1.01}, "stiff_vibrations_per_cm": [1669, 1669, 3474, 3591, 3592], "bonded_neighbours_Å": {"H104": "N105 1.01", "N105": "H104 1.01, H108 1.01, H107 1.01"}, "bader_charges_e": {"H104": 0.35, "N105": -1.05}, "homo_lumo_gap_eV": {"r²SCAN+rVV10": 6.23, "HSE06-D3(BJ)": 6.76}}]}, "structures": {"about": "Positions in Å of the reacting groups and the atoms that hold them, with the vacuum along +z. The minima and saddles are r²SCAN+rVV10's. The slab is periodic in its plane, so two bonded atoms may be printed a cell apart.", "the path's start": "Si69 6.33 -1.00 14.38; Si74 8.04 0.64 16.13; O77 6.88 0.38 15.04; O78 9.47 0.14 15.58; F100 7.73 -0.13 17.45; F101 8.11 2.16 16.45; F103 6.01 4.14 16.49; H104 5.31 4.39 15.74; N105 4.45 4.68 14.67; H106 3.57 4.19 14.72; H107 4.25 5.67 14.58; H108 4.93 4.38 13.82", "saddle 1": "Si69 6.32 -0.94 14.41; Si74 8.07 0.95 15.88; O77 6.78 0.50 15.01; O78 9.25 -0.09 15.40; F100 7.89 0.69 17.41; F101 8.76 2.32 15.56; F103 6.48 2.75 16.47; H104 5.55 2.71 15.84; N105 4.56 2.69 15.00; H106 4.09 1.79 14.98; H107 3.86 3.41 15.16; H108 5.01 2.86 14.10", "saddle 2": "Si69 6.33 -0.94 14.42; Si74 8.55 0.79 16.72; O77 6.73 0.49 15.04; O78 9.32 0.13 15.47; F100 7.59 -0.18 17.47; F101 9.71 1.08 17.77; F103 7.94 2.24 16.53; H104 4.44 2.66 15.80; N105 4.69 2.15 14.96; H106 5.94 1.18 15.06; H107 3.85 1.68 14.64; H108 4.96 2.82 14.25", "the path's end": "Si69 6.33 -0.92 14.42; Si74 8.70 0.79 16.81; O77 6.73 0.51 15.03; O78 9.40 0.14 15.53; F100 7.70 -0.17 17.52; F101 9.85 1.05 17.86; F103 8.08 2.23 16.60; H104 4.55 2.80 15.81; N105 4.71 2.22 14.99; H106 5.96 1.19 15.06; H107 3.82 1.79 14.76; H108 4.97 2.83 14.22"}, "notes_on_the_results": {"doubts": ["The path's start lies 0.41 eV above the adsorbed complex. No path up to it was converged, so a higher saddle may lie there."]}, "run_times": ["r²SCAN+rVV10 relaxation, with the learned potential PET-MAD choosing the steps, 19 runs (100 to 108 atoms): 40 to 203 s each on 16 vCPUs (AMD EPYC, Intel Xeon).", "r²SCAN+rVV10 single point, with a search for lower electronic states, 25 runs (100 to 108 atoms): 41 to 164 s each on 16 vCPUs (AMD EPYC, Intel Xeon).", "search for the lowest product with the learned potential PET-MAD and D3(BJ), 3 runs (102 to 108 atoms): 647 to 954 s each on 16 vCPUs (AMD EPYC).", "r²SCAN+rVV10 relaxation of a molecule in the DFT code, with the learned potential PET-MAD choosing the steps, 4 runs (2 to 4 atoms): 11 to 56 s each on 8 vCPUs (AMD EPYC, Intel Xeon).", "r²SCAN+rVV10 single point of a molecule in the DFT code, with a search for lower electronic states, 4 runs (2 to 4 atoms): 17 to 27 s each on 8 vCPUs (AMD EPYC, Intel Xeon).", "relaxations with the learned potential PET-MAD and D3(BJ) (102 atoms): 536 s on 8 vCPUs (AMD EPYC).", "search for the step's paths with the learned potential PET-MAD and D3(BJ) (108 atoms): 5,834 s on 16 vCPUs (Intel Xeon).", "starts for a second search with the learned potential PET-MAD and D3(BJ) (108 atoms): 435 s on 8 vCPUs (AMD EPYC).", "searches for saddles and their ends with a learned potential, and not DFT (108 atoms): 253 s on one shared H100.", "single points on a second search's paths with the learned potential PET-MAD and D3(BJ) (108 atoms): 212 s on 4 vCPUs (AMD EPYC).", "r²SCAN+rVV10 search for saddles and their ends in the DFT code, with the learned potential PET-MAD choosing the steps (108 atoms): 1,217 s on 16 vCPUs (AMD EPYC).", "first guesses at the step's saddles with the learned potential PET-MAD and D3(BJ) (104 atoms): 793 s on 16 vCPUs (AMD EPYC).", "relaxations with a learned potential, and not DFT (104 atoms): 61 s on one shared H100.", "checks of the proposed structures with the learned potential PET-MAD and D3(BJ) (104 atoms): 23 s on 8 vCPUs (AMD EPYC).", "rev-vdW-DF2 single point of a molecule in the DFT code, with a search for lower electronic states, 3 runs (2 to 4 atoms): 9 to 15 s each on 8 vCPUs (AMD EPYC).", "RPBE single point of a molecule in the DFT code, with a search for lower electronic states, 3 runs (2 to 4 atoms): 6 to 8 s each on 8 vCPUs (AMD EPYC).", "HSE06-D3(BJ) single point of a molecule in the DFT code, with a search for lower electronic states, 3 runs (2 to 4 atoms): 10 to 13 s each on 8 vCPUs (AMD EPYC).", "ωB97M-V single point of a molecule in the DFT code, with a search for lower electronic states, 3 runs (2 to 4 atoms): 30 to 43 s each on 8 vCPUs (AMD EPYC).", "rev-vdW-DF2 single point, with a search for lower electronic states, 2 runs (102 to 108 atoms): 38 to 50 s each on 16 vCPUs (AMD EPYC).", "RPBE single point, with a search for lower electronic states, 2 runs (102 to 108 atoms): 30 to 37 s each on 16 vCPUs (AMD EPYC, Intel Xeon).", "HSE06-D3(BJ) single point, with a search for lower electronic states (102 atoms): 16 s on one H200.", "ωB97M-V single point, with a search for lower electronic states (102 atoms): 26 s on one H200.", "rev-vdW-DF2 single points on 5 structures in the DFT code, with a search for lower electronic states (108 atoms): 422 s on 16 vCPUs (Intel Xeon).", "RPBE single points on 5 structures in the DFT code, with a search for lower electronic states (108 atoms): 286 s on 16 vCPUs (Intel Xeon).", "HSE06-D3(BJ) single points on 5 structures in the DFT code, with a search for lower electronic states (108 atoms): 904 s on 16 vCPUs (AMD EPYC).", "ωB97M-V single points on 5 structures in the DFT code, with a search for lower electronic states (108 atoms): 4,558 s on 16 vCPUs (Intel Xeon).", "r²SCAN+rVV10 force constants by finite differences in the DFT code, 7 runs (102 to 108 atoms): 320 to 1,513 s each on 16 vCPUs (AMD EPYC, Intel Xeon).", "r²SCAN+rVV10 force constants by finite differences in the DFT code, 3 runs (2 to 4 atoms): 25 to 72 s each on 8 vCPUs (AMD EPYC).", "HSE06-D3(BJ) single point, with a search for lower electronic states (108 atoms): 564 s on 16 vCPUs (Intel Xeon).", "ωB97M-V single point, with a search for lower electronic states (108 atoms): 1,135 s on 16 vCPUs (Intel Xeon).", "search for adsorbed complexes with the learned potential PET-MAD and D3(BJ), 2 runs (108 atoms): 995 to 1,297 s each on 16 vCPUs (AMD EPYC).", "single points of a molecule or a capped cluster in HSE06-D3(BJ), ωB97M-V, r²SCAN+rVV10, in a triple-zeta basis, in the DFT code, 10 runs (2 to 16 atoms): 3 to 28 s each on 8 vCPUs (AMD EPYC, Intel Xeon).", "CCSD(T) of a molecule or a capped cluster in a triple-zeta basis, with MP2 in a quadruple-zeta one, in the DFT code, 7 runs (10 to 16 atoms): 39 to 51 s each on 16 vCPUs (AMD EPYC, Intel Xeon).", "CCSD(T) of a molecule or a capped cluster in a triple-zeta basis, with MP2 in a quadruple-zeta one, in the DFT code, 3 runs (2 to 4 atoms): 4 s each on 8 vCPUs (AMD EPYC)."]}